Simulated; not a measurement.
{"formula": "K3Mg2MnF9", "space_group": "P-3m1", "property": "magnetic ground state among collinear orders", "method": {"name": "r²SCAN+U (U = 1.7 eV on Mn)", "program": "dft", "known_error": "On oxides and halides with a U in our tests, it told rightly whether a magnet has a net moment or is an antiferromagnet in 158 of 184, missed measured ordered moments by 0.3 μB on average, and gave an order to 10 of 11 that really have none. Its competing phases and elements may have used any of our builds. Put on one zero, their energies agreed within 0.13 meV per atom in nine of ten, but about one magnetic run in fifty ended in another state."}, "notes": ["The moments are spins alone, and a site's is that within a sphere whose radius is about 0.4 of its atom's shortest bond.", "A label such as F2 counts that element's sites, in the structure's order.", "In our tests on five chlorides and bromides, the gap in r²SCAN with a U was up to 1.5 eV too narrow. We have tested no fluoride, whose gap may be several eV too narrow."], "caution": "Some of these results are doubtful; see the notes after them.", "values": {"magnetic_order": "ferromagnetic", "kind_of_order_is_decided_in_this_method": false, "net_moment_μB_per_formula_unit": 5.0, "magnetisation_T": 0.29, "site_moments_μB": {"Mn": 4.25, "F2": 0.03}, "list_of_orders": [{"order": "spins opposed in 2/3 of the Mn–Mn pairs at 5.72 Å and all at 7.02 Å", "energy_meV_per_magnetic_atom": -0.3}, {"order": "spins opposed in 2/3 of the Mn–Mn pairs at 5.72 Å and none at 7.02 Å", "energy_meV_per_magnetic_atom": -0.3}, {"order": "spins opposed in none of the Mn–Mn pairs at 5.72 Å and all at 7.02 Å", "energy_meV_per_magnetic_atom": 0.0}, {"order": "parallel spins", "energy_meV_per_magnetic_atom": 0}]}, "structure": {"cell": {"a": 5.723, "c": 7.023}, "sites": [["K", "1a", 0, 0, 0], ["K", "2d", "1/3", "2/3", 0.3344], ["Mg", "2d", "1/3", "2/3", 0.841], ["Mn", "1b", 0, 0, 0.5], ["F", "3e", 0.5, 0, 0], ["F", "6i", 0.1718, 0.8282, 0.675]], "relaxed_in": "r²SCAN+U (U = 1.7 eV on Mn)", "starting_structure": "a calculated one from the Alexandria database"}, "ground_state": {"method": "r²SCAN+U", "program": "dft", "energy_above_hull_meV_per_atom": 1}, "notes_on_the_results": {"notes": ["By their coarse meshes of k-points, the list's energies can be several meV off.", "The lowest orders that were compared lie within 1 meV per magnetic atom of each other, so in this method the crystal would order only below about 10 K, if at all, unless other pairs of spins couple more strongly.", "The magnetic order is undecided, since the lowest states are too close to rank with confidence. One of them has opposed spins and no net moment, and the values are for another.", "No state is clearly lower than this one, of those found from four collinear starts. The list's distances and energies, per Mn, are from rougher runs with fewer k-points, on the structure relaxed from parallel spins. With the full k-points, and relaxed only where that promised a gain, the best other state lies 0.3 meV per Mn lower. That is so slight that parallel spins are shown by convention. The gap depends on the order: in r²SCAN+U and on the same k-points, another state, with opposed spins and no net moment, has a gap that is 0.16 eV wider."]}}